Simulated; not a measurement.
{"formula": "RuMo2Se4", "space_group": "P-1", "property": "point defect", "of": {"defect": "Cl on Se's site", "site": ["Se", "2i", 0.2769, 0.7873, 0.7835]}, "method": {"name": "r²SCAN supercell at one k-point, searched from several starting structures in PBEsol, corrected for its size, and set against HSE06's band edges", "program": "VASP 6.6.1, with our DFT code for the band edges and the permittivity, and pydefect 0.10.1 for the correction"}, "notes": ["Cl₂ is taken as no richer than at 1000 K and 1 bar, and all else is at 0 K.", "Only the nearest neighbours are listed, so longer bonds may be left out."], "caution": "Some of these results are doubtful; see the notes after them.", "structure": {"cell": {"a": 6.705, "b": 6.709, "c": 6.814, "alpha": 92.14, "beta": 94.38, "gamma": 94.02}, "sites": [["Ru", "2i", 0.0504, 0.4108, 0.238], ["Mo", "2i", 0.0845, 0.7625, 0.448], ["Mo", "2i", 0.2633, 0.4589, 0.5906], ["Se", "2i", 0.1222, 0.285, 0.8825], ["Se", "2i", 0.2304, 0.1311, 0.3809], ["Se", "2i", 0.2769, 0.7873, 0.7835], ["Se", "2i", 0.3705, 0.6265, 0.2716]], "relaxed_in": "r²SCAN", "starting_structure": "a calculated one from the Materials Project"}, "values": {"host_band_gap_eV": 0.91, "stable_charges": [1, 0], "transition_levels": [{"charges": "+1/0", "above_valence_band_eV": 0.88, "below_conduction_band_eV": 0.03, "kind": "shallow donor"}], "formation_energy_with_fermi_level_at_valence_band_top_eV": {"+1": 0.04, "0": 0.92}, "formation_energy_with_fermi_level_in_mid_gap_eV": 0.5, "growth_for_these_energies": {"favours_the_defect": "most", "chemical_potentials_from_elements_at_0_K_eV": {"Cl": -1.36, "Se": -0.79}, "in_equilibrium_with": ["elemental Ru", "solid MoCl₂ from the Materials Project"]}}, "ground_state": {"method": "r²SCAN", "program": "our DFT code", "energy_above_hull_meV_per_atom": 0, "magnetic_order": "none"}, "notes_on_the_results": {"notes": ["Charges from +1 to −1 were calculated, in a supercell of 56 atoms whose images lie 10.9 Å apart. There, at one mean-value k-point, away from Γ, VASP relaxed twelve defect structures with PBEsol, and then, with r²SCAN, the best at each charge that the defect held. A relaxation stops, often at its first step in the second functional, once it is predicted to gain under 4 meV more in the first or 8 meV in the second, and that gain is counted. One that runs out of steps may have up to 50 meV left. The size correction (after Kumagai and Oba) uses a static permittivity of 13.6 to 18.0 by axis. Of three sites it is on the one that is lowest at a charge of +1, by 0.35 and 0.38 eV in PBEsol. Its other charges were started only there, and on another site its levels may differ. Of the four sites that Se has, only three were calculated.", "Aligned by the mean electrostatic potential, HSE06's valence-band top lies 0.16 eV below r²SCAN's, and its conduction-band bottom 0.16 eV above r²SCAN's, whose gap is 0.59 eV with the supercell's settings. Unless it is said below, a deep level stays put while those edges move, so its depth changes by that edge's shift.", "The level (+1/0) is shallow: no deeper state of its electron was found by a search that began in PBEsol, and a hydrogen-like model with a calculated band mass of 0.61 free-electron masses binds it by roughly 0.034 eV.", "At a charge of +1, it has 1 Ru at 2.42 Å and 2 Mo at 2.47 Å, where Se had 1 Ru at 2.48 Å and 2 Mo at 2.52 Å.", "This method can miss carriers that trap themselves on low-spin Co in its oxides, so it may miss one on Ru here, and a shallow level may in truth be deep. At a charge of −1 the extra electrons spread widely from each of the search's usual starting structures that settled in PBEsol, whose conduction band lies too low. So four distorted starting structures were relaxed again at a k-point where that band lies 0.21 eV higher. None gave a settled structure with those electrons localised in the gap. A DX centre isn't ruled out.", "The remaining notes are on the crystal's structure and ground state.", "At its size, the gap in r²SCAN is typically 20 to 40% too narrow, by our tests, and can be under half the real one."], "on_the_method": {"known_error": "Twenty donors' levels were 0.15 eV from measured ones on average, but the seven deeper than 0.1 eV were 0.4 off and the worst 1.4; formation energies were 0.5 eV off for Schottky and Frenkel pairs, nearly all in halides, and a like calculation of neutral oxygen vacancies was 0.8 eV off."}}, "run_times": {"this_property": ["Our DFT code, r²SCAN single point (14 atoms, 36 k-points): 13 s on 4 vCPUs (AMD EPYC).", "Our DFT code, HSE06 single point with band energies (14 atoms, 48 k-points, bands at 1 k-point): 6.0 min on 16 vCPUs (AMD EPYC).", "Our DFT code, HSE06 single point (14 atoms, 48 k-points): 3.4 min on 16 vCPUs (Intel Xeon).", "Our DFT code, r²SCAN single point with band energies (14 atoms, 72 k-points, bands at 4 k-points): 12 s on 16 vCPUs (Intel Xeon).", "Our DFT code, r²SCAN DFPT Γ-point phonons, permittivity and Born charges with their ground state (14 atoms, 128 k-points, further k-points of its own for the field's response): 6.6 min on 16 vCPUs (AMD EPYC).", "pydefect, finite-size charge corrections, 11 runs: 2 to 3 s each on 4 vCPUs (AMD EPYC), summing to 32 s.", "Its runs, timed or not, include those on the perfect crystal, and any on an element, but not those behind its hull of competing phases."]}}